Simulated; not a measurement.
{"formula": "Ce2Ir3Si5", "space_group": "Ibam", "property": "magnetic moments under pressure", "method": {"name": "r²SCAN, from cells of slightly less and more volume with the shape and atoms relaxed, at 0 K", "program": "dft", "known_error": "In our tests of r²SCAN on three strongly magnetic metals, the net moment's fall with pressure was within 12% of the measured one in two of them, but three times too small in YFe₂, and in 29 crystals whose d ln m/d ln V was 1 or more, another meta-GGA found no magnetic order in half, and typically differed by a factor of two in the rest."}, "notes": ["The values leave out spin–orbit coupling.", "The remaining notes are on the crystal's structure and ground state.", "r²SCAN leaves the 4f electron of trivalent Ce at the Fermi level, which can make an insulator a metal. A partly filled 4f shell has several states in r²SCAN, and a calculation can end in one that is up to 0.1 eV per atom above the lowest.", "r²SCAN can give a metal moments that are too large, or that the real one lacks, and can choose the wrong order."], "structure": {"cell": {"a": 10.005, "b": 11.546, "c": 5.892}, "sites": [["Ce", "8j", 0.2304, 0.3698, 0], ["Ir", "4a", 0, 0, 0.25], ["Ir", "8j", 0.1146, 0.6391, 0], ["Si", "4b", 0.5, 0, 0.25], ["Si", "8g", 0, 0.2283, 0.25], ["Si", "8j", 0.1515, 0.1076, 0]], "relaxed_in": "r²SCAN", "starting_structure": "a calculated one from the Materials Project"}, "values": {"log_moment_slope_with_log_volume": 3.62, "hydrostatic_bulk_modulus_GPa": 158}, "ground_state": {"method": "r²SCAN", "program": "dft", "energy_above_hull_meV_per_atom": 0, "magnetic_order": "antiferromagnetic"}, "notes_on_the_results": {"notes": ["With 2% less and more volume (steps of 0.02 in ln V), and the shape and atoms relaxed, in the same magnetic order, the pressure changes by +3.31 and −3.01 GPa, which is a bulk modulus of 158 GPa. Each 1% of volume changes a by 0.27%, b by 0.32% and c by 0.41%.", "The integral of the spin density's size, which is 0.16 μB per atom, changes by −7.82% when squeezed and by +6.67% when stretched, so d ln m/d ln V is 3.62."]}, "run_times": {"this_property": ["r²SCAN relaxation in a fixed cell, 6 runs (20 atoms, 288 k-points, spin-polarised): from 6.9 min (3 steps) to 13 min (5 steps) on 16 vCPUs, summing to 57 min."]}}